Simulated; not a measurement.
{"formula": "Ba3Mn2V4O14F2", "space_group": "C2/m", "property": "refractive index and optical absorption", "method": {"name": "r²SCAN+U by independent particles, moved to HSE06's gap, without excitons, local fields, phonons or spin–orbit coupling", "program": "dft", "known_error": "We have no test on magnets, and in our tests on 54 other crystals with direct gaps over 1.2 eV, it missed the refractive index measured below the gap by 3% on average."}, "notes": ["In a magnet one shift for all transitions is crude, and those within an ion's own shell, which colour many such crystals, are missing.", "The onsets share the error of HSE06's gap. In our tests on 44 magnetic insulators of 3d metals, HSE06 missed the measured gap, mostly an edge of absorption, by 0.7 eV on average, and was usually too wide.", "The remaining notes are on the crystal's structure and ground state.", "In our tests on oxides of divalent Mn or Ni, the gap in r²SCAN with a U was mostly too narrow, by up to 1.8 eV.", "r²SCAN+U can choose the wrong magnetic order, or give one to a crystal that really has none."], "structure": {"cell": {"a": 14.394, "b": 5.51, "c": 9.628, "beta": 107.06}, "sites": [["Ba", "2a", 0, 0, 0], ["Ba", "4i", 0.3941, 0, 0.6359], ["Mn", "4i", 0.1003, 0, 0.6603], ["V", "4i", 0.2376, 0, 0.2795], ["V", "4i", 0.3699, 0, 0.0892], ["O", "4i", 0.1208, 0, 0.2778], ["O", "4i", 0.2457, 0, 0.0964], ["O", "4i", 0.3869, 0, 0.925], ["O", "8j", 0.0729, 0.256, 0.8151], ["O", "8j", 0.2074, 0.2516, 0.6293], ["F", "4h", 0, 0.231, 0.5]], "relaxed_in": "r²SCAN+U (U = 1.7 eV on Mn and 1 eV on V)", "starting_structure": "a calculated one from the Open Quantum Materials Database"}, "values": {"refractive_index_at_long_wavelengths": 1.97, "electronic_permittivity": 3.88, "refractive_index_at_589_nm": 2.03, "refractive_index_at_589_nm_by_polarisation": {"at 35° from a": 1.97, "at 18° from c": 2.01, "along b": 2.09}, "birefringence_at_long_wavelengths": 0.096, "birefringence_at_589_nm": 0.121, "abbe_number": 23, "onset_of_direct_absorption_at_1_per_μm_eV": 3.99, "onset_above_band_gap_eV": 0.07, "onset_of_direct_absorption_at_10_per_μm_eV": 4.02, "direct_absorption_at_589_nm_per_μm": 0, "efficiency_of_an_ideal_solar_cell_0.5_μm_thick_by_direct_absorption_percent": 0.0}, "ground_state": {"method": "r²SCAN+U", "program": "dft", "energy_above_hull_meV_per_atom": 0, "magnetic_order": "antiferromagnetic"}, "notes_on_the_results": {"notes": ["Every transition is moved up by 1.02 eV, which makes the least direct gap 3.91 eV, as in HSE06. That is also its band gap.", "The transition across r²SCAN+U's least direct gap is forbidden or nearly so: its Kane energy 2|p|²/m is under 0.01 eV. The first transition at that point whose mean Kane energy is 1 eV or more lies 1.76 eV higher.", "Some polarisation reaches 1 per μm at 3.98 eV, and at 4.38 eV all of them do, a spread of 0.40 eV. The first polarisation lies along b and the last at 36° from a, 90° apart.", "Up to 11 eV, the mean ε₂, smoothed, has 5 peaks, of which the lowest in energy and the most prominent are 2.0 at 4.1 eV, 4.0 at 5.9 eV, 4.4 at 7.2 eV and 4.6 at 8.6 eV."]}, "run_times": {"this_property": ["HSE06 single point with band energies (50 atoms, 12 k-points, bands at 8 k-points, spin-polarised): 2.7 min on 32 vCPUs (AMD EPYC).", "r²SCAN+U single point with independent-particle optics (50 atoms, 64 k-points, 243 empty bands, spin-polarised): 1.7 h on 32 vCPUs (AMD EPYC).", "r²SCAN+U single point with independent-particle optics (50 atoms, 64 k-points, 1 k-point for the optics, 169 empty bands, spin-polarised): 3.6 min on 16 vCPUs (AMD EPYC).", "Together these used 56 vCPU-hours."]}}